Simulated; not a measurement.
{"formula": "Li4MoBr6F", "space_group": "F-43m", "property": "band gap", "method": {"name": "HSE06, without phonons or spin–orbit coupling", "program": "dft", "known_error": "In our one test on a magnet of a 4d or 5d metal HSE06's gap was about 2 eV wider than the measured one, and in 44 magnetic insulators of 3d metals it missed by 0.7 eV on average."}, "notes": ["Whether the gap is direct is judged in the zone of the magnetic cell, which is twice as large as the crystal's primitive cell and folds its bands.", "Excitations within a partly filled d shell can absorb light far below this gap.", "An atomic sphere holds only a third to three quarters of a 4d or 5d ion's spin.", "The remaining notes are on the crystal's structure and ground state.", "r²SCAN+U+rVV10 can choose the wrong magnetic order, or give one to a crystal that really has none."], "caution": "The crystal's structure or ground state is in some doubt; see the notes after the results.", "values": {"band_gap_eV": 3.19, "gap_type": "direct", "least_direct_gap_eV": 3.19, "sizes_of_the_largest_moments_within_atomic_spheres_μB": {"Mo": 2.25}}, "structure": {"cell": {"a": 10.737}, "sites": [["Li", "16e", 0.3516, 0.3516, 0.3516], ["Mo", "4a", 0, 0, 0], ["Br", "24f", 0.2436, 0, 0], ["F", "4c", 0.25, 0.25, 0.25]], "relaxed_in": "r²SCAN+U+rVV10 (U = 2.7 eV on Mo)", "starting_structure": "a calculated one, made by putting other elements into a structure from the Materials Project or the Crystallography Open Database and relaxing it with the learned potential PET-OMat"}, "ground_state": {"method": "r²SCAN+U+rVV10", "program": "dft", "energy_above_hull_meV_per_atom": 73, "band_gap_eV": 2.99, "magnetic_order": "antiferromagnetic"}, "notes_on_the_results": {"notes": ["The remaining notes are on the crystal's structure and ground state.", "The gap in r²SCAN+U+rVV10 may be too narrow, but a U on Mo or W can also open a gap in a crystal that is really a metal."]}, "run_times": {"this_property": ["HSE06 single point with band energies (24 atoms, 18 k-points, bands at 4 k-points, spin-polarised): 40 s on 16 vCPUs (AMD EPYC).", "PBEsol+U single point (24 atoms, 4 k-points, spin-polarised): 11 s on 4 vCPUs (Intel Xeon).", "HSE06 single point (24 atoms, 18 k-points, spin-polarised): 28 s on 16 vCPUs (AMD EPYC).", "Together these used 19 vCPU-minutes."]}}